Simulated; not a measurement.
{"material": "amorphous Ga₅₇In₄₃ oxide", "nominal_atomic_percent": {"Ga": 22.8, "In": 17.2, "O": 60.0}, "how_its_cells_were_made": "The learned potential PET-MAD-S 1.6 cooled 6 melts of about 100 atoms (starting temperature 3200 to 3700 K) at 71 to 81 K/ps, with its pressure corrected to DFT's, to 45% of their starting temperature, and then to 300 K in a few ps. VASP, in r²SCAN+rVV10 without spin, then relaxed each glass's atoms and volume at 0 K. Springs kept the hot anions from pairing. So fast a quench leaves more disorder than a real glass has, and the composition may really crystallise or unmix.", "cells": 6, "density": {"method": "The volume that VASP's r²SCAN+rVV10 gave after the learned potential's quench.", "known_error": "It was 4% from the measured density (root mean square) in 45 oxide glasses and dense films.", "g_per_cm3": 6.06}, "thermal_conductivity": {"method": "Calculated by the harmonic theory of Allen and Feldman, in r²SCAN+rVV10 without spin, by our plane-wave PAW DFT code. That relaxed each cell's atoms again at its volume, to 0.003 eV/Å, and found its force constants by perturbation theory, at 500 eV and Γ. They were interpolated to 4×4×4 wavevectors, with the long-ranged forces of the Born charges. A mode's diffusivity sums its couplings to the others by the heat flux, and we gave that sum's delta function a Gaussian's standard deviation of 1 to 1.1 meV, which is four spacings of the lower half of the modes. The modes have Bose–Einstein statistics, and the structure is frozen at every temperature. Anharmonicity, the long free paths of sound waves, any electrons' heat and a film's interfaces are left out.", "known_error": "It usually reads low, and it failed its check on films. For about 55 bulk oxide glasses at room temperature, it gave a median 0.8 of the measured value, and 0.65 to 1.1 for eight in ten. About a quarter of those were measured as diffusivities, which we multiplied by our own heat capacities. For 19 oxide and nitride films the median was 0.8 too, but that range was 0.5 to 1.6, and it predicted the changes between one laboratory's films no better than assuming none. In–Zn and In–Ga–Zn oxides read 0.45 to 0.75, and no oxide of Hf or Zr could be checked. Other temperatures are nearly unchecked, and the cold values can be much lower still, as Si₃N₄'s was at 100 K.", "numerical_tests": "In tests on three to fourteen oxide cells each, other k-points, a higher cutoff or HSE06 moved the value at 300 K by under 2%. Twice the atoms moved Al₂O₃'s by 2%, and SiO₂'s by −1 ± 8%. VASP's force constants, with our own sum, agreed within 3% in two cells.", "at_300_k_w_per_m_k": 0.826, "its_standard_error_over_the_cells": 0.01, "by_cell_at_300_k_w_per_m_k": {"1": 0.821, "2": 0.828, "3": 0.802, "4": 0.89, "5": 0.808, "6": 0.81}, "thermal_diffusivity_at_300_k_mm2_per_s": 0.324, "by_temperature_w_per_m_k": {"100 K": 0.462, "150 K": 0.61, "200 K": 0.709, "250 K": 0.778, "300 K": 0.826, "400 K": 0.885, "500 K": 0.917, "600 K": 0.936}}, "minimum_thermal_conductivity": {"method": "Cahill and Pohl's formula, for comparison, with the speeds of sound from Voigt's averages of VASP's r²SCAN+rVV10 elastic constants. For those a learned potential proposed how the ions follow a strain.", "known_error": "For about 75 oxides and nitrides, the value at 300 K was a median 1.0 times the measured one, and 0.7 to 1.6 for eight in ten. Such cells' Young's moduli average about a fifth under the measured ones, so the speeds are probably a tenth low.", "longitudinal_and_transverse_speeds_km_per_s": [5.25, 2.68], "at_300_k_w_per_m_k": 0.97, "at_high_temperature_w_per_m_k": 1.1}, "thermodynamics": {"method": "Our harmonic sums over the same r²SCAN+rVV10 modes of our DFT code, at constant volume.", "known_error": "They weren't checked against measurements. They leave out anharmonicity, expansion, the glass transition and the configurational entropy.", "heat_capacity_j_per_g_k": {"100 K": 0.183, "150 K": 0.268, "200 K": 0.335, "250 K": 0.385, "300 K": 0.421, "400 K": 0.468, "500 K": 0.494, "600 K": 0.51}, "vibrational_entropy_at_300_k_j_per_k_and_mole_of_atoms": 20.6, "zero_point_energy_mev_per_atom": 66.4}, "vibrations": {"method": "Our sums over the same harmonic r²SCAN+rVV10 modes and Allen–Feldman diffusivities of our DFT code, with the cells pooled. A participation ratio is 1 where all atoms share a mode's energy equally.", "known_error": "They weren't checked against measurements. In four cells of various glasses, VASP's wavenumbers agreed within about 5 cm⁻¹ (root mean square). So small a cell describes the lowest band poorly, and overstates a localised mode's participation ratio.", "columns": ["per cent of the modes", "their mean diffusivity in mm²/s", "per cent of the conductivity at 300 K", "their mean participation ratio at Γ", "per cent of the infrared intensity at Γ, by the Born charges of every cell"], "by_wavenumber_per_cm": {"0 to 50": [1.6, 0.911, 6.0, 0.13, 0.3], "50 to 100": [8.0, 0.503, 16.0, 0.28, 1.2], "100 to 150": [11.1, 0.428, 18.6, 0.33, 2.1], "150 to 200": [9.8, 0.399, 15.0, 0.39, 4.5], "200 to 250": [9.0, 0.336, 11.2, 0.4, 5.3], "250 to 300": [8.1, 0.253, 7.2, 0.4, 6.9], "300 to 350": [6.9, 0.21, 4.8, 0.34, 6.7], "350 to 400": [5.7, 0.202, 3.6, 0.27, 9.5], "400 to 450": [4.9, 0.224, 3.2, 0.23, 10.9], "450 to 500": [5.6, 0.244, 3.6, 0.23, 16.0], "500 to 550": [5.8, 0.234, 3.3, 0.23, 11.2], "550 to 600": [5.7, 0.22, 2.8, 0.24, 9.3], "600 to 650": [5.5, 0.195, 2.2, 0.21, 5.9], "650 to 700": [5.4, 0.161, 1.6, 0.18, 4.9], "700 to 750": [3.8, 0.125, 0.8, 0.13, 3.2], "750 to 800": [2.2, 0.043, 0.1, 0.04, 1.3], "800 to 850": [0.8, 0.014, 0.0, 0.02, 0.8], "850 to 900": [0.1, 0.005, 0.0, 0.01, 0.1]}}, "dielectric_response": {"method": "Perturbation theory in r²SCAN+rVV10 by our DFT code, on a shifted 2×2×2 mesh, with the ions' part from the harmonic modes at Γ. One soft mode can dominate that part in a cell, so these are medians over every cell.", "known_error": "These weren't themselves checked against measurements. In 356 oxide cells both constants were a median 2% above those of a method in VASP, whose static constant erred by about 25% against measured oxides. That one was 1.6 to 1.8 times too high for five of nine films with much La or Zr, and only 0.4 to 0.6 of the four highest measured constants, those of Nb₂O₅, SrTa₂O₆, LaLuO₃ and a bismuth borate.", "electronic_dielectric_constant": 4.01, "static_dielectric_constant": 15.0, "mean_born_charges_e": {"Ga": 2.96, "In": 3.27, "O": -2.06}}, "run_times": ["r²SCAN+rVV10 relaxation, perturbation theory with a field and Allen–Feldman sums in our DFT code, 6 runs (100 atoms): 536 to 1,119 s each on 16 vCPUs (AMD EPYC, Intel Xeon)."]}